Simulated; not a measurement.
{"formula": "AgSn2(PO4)3", "space_group": "R-3c", "property": "electric field gradients and quadrupole couplings", "method": {"name": "r²SCAN", "program": "dft", "known_error": "In our tests on 74 crystals, 83 quadrupole couplings of various elements lay typically 10% from the measured ones, and within 25% four times in five, though small ones can be far off."}, "notes": ["The gradients are for atoms at rest. Vzz is the tensor's principal value of largest size. A coupling is the size of eQVzz/h, for the isotope's tabulated quadrupole moment Q (Stone, IAEA, INDC(NDS)-0833, 2021). A site's number counts its element's sites in the structure's order.", "Spin–orbit coupling is left out, which can move the gradients at and beside Sn. In our tests it moved some heavy elements' by next to nothing, and Bi's in Bi₂Se₃ by over half.", "The remaining notes are on the crystal's structure and ground state.", "r²SCAN puts Cu's and Ag's filled d levels too high, so such a compound's gap is typically 0.8 to 1.5 eV too narrow, and can close."], "structure": {"cell": {"a": 8.658, "c": 22.618}, "sites": [["Ag", "6b", 0, 0, 0], ["Sn", "12c", 0, 0, 0.147], ["P", "18e", 0.2915, 0, 0.25], ["O", "36f", 0.0232, 0.1899, 0.9114], ["O", "36f", 0.0275, 0.2089, 0.1942]], "relaxed_in": "r²SCAN", "starting_structure": "a calculated one from the Materials Cloud three-dimensional crystals database, as copied in the data set Massive Atomic Diversity"}, "values": {"sites": {"Ag": {"Vzz_1e21_V_per_m2": -5.59, "asymmetry": 0.0}, "Sn": {"Vzz_1e21_V_per_m2": -0.23, "asymmetry": 0.0}, "P": {"Vzz_1e21_V_per_m2": 0.61, "asymmetry": 0.21}, "O1": {"Vzz_1e21_V_per_m2": 11.4, "asymmetry": 0.5, "Vzz_axis": "towards a neighbouring P", "isotope": "17O", "quadrupole_coupling_size_MHz": 7.03, "highest_NQR_line_MHz": 2.02}, "O2": {"Vzz_1e21_V_per_m2": 12.3, "asymmetry": 0.18, "Vzz_axis": "towards a neighbouring P", "isotope": "17O", "quadrupole_coupling_size_MHz": 7.64, "highest_NQR_line_MHz": 2.28}}}, "ground_state": {"method": "r²SCAN", "program": "dft", "energy_above_hull_meV_per_atom": 0, "magnetic_order": "none"}, "notes_on_the_results": {"notes": ["By Löwdin's projections, O1's p orbital along the axis of Vzz holds 1.52 electrons, and the two across it 1.81 each on average; O2's p orbital along the axis of Vzz holds 1.51 electrons, and the two across it 1.82 each on average. These counts move charge from anions to cations, so they compare only between sites with like neighbours, and to about 0.03 electron. In our tests such counts followed large changes of a gradient, but not always those of about 10%."]}, "run_times": {"this_property": ["r²SCAN single point with electric field gradients (36 atoms, 108 k-points): 10 s on 16 vCPUs (AMD EPYC).", "r²SCAN single point (36 atoms, 108 k-points): 15 s on 16 vCPUs (AMD EPYC).", "Together these used 6.7 vCPU-minutes."]}}